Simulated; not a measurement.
{"formula": "LaCuSe2", "space_group": "P2_1/c", "property": "point defect", "of": {"defect": "As on Se's site", "site": ["Se", "4e", 0.4088, 0.1144, 0.7229]}, "method": {"name": "HSE06 supercell at one k-point, with the atoms held where r²SCAN left them after a search in PBEsol, and corrected for its size", "program": "VASP 6.6.1, with our DFT code for the band gap and the permittivities, our DFT code for the step to the valence-band top, and pydefect 0.10.1 for the correction", "known_error": "Only two deep acceptors' levels were checked, which were 0.06 and 0.13 eV deeper than measured. Any check of this hybrid's levels against measurement, here or in the notes, used r²SCAN's step from the supercell's highest filled level to the valence-band top. None was repeated with the hybrid's own step, which is used here. That step is calculated in our DFT code, and is taken to be the same in VASP."}, "notes": ["Only the nearest neighbours are listed, so longer bonds may be left out.", "The remaining notes are on the crystal's structure and ground state.", "r²SCAN puts Cu's and Ag's filled d levels too high, so such a compound's gap is typically 0.6 to 1.1 eV too narrow, and can close."], "caution": "Some of these results are doubtful; see the notes after them.", "structure": {"cell": {"a": 6.853, "b": 7.596, "c": 7.24, "beta": 97.26}, "sites": [["La", "4e", 0.191, 0.0503, 0.2999], ["Cu", "4e", 0.4314, 0.6571, 0.452], ["Se", "4e", 0.0901, 0.7249, 0.4985], ["Se", "4e", 0.4088, 0.1144, 0.7229]], "relaxed_in": "r²SCAN", "starting_structure": "a measured one from the Crystallography Open Database"}, "values": {"host_band_gap_eV": 1.72, "stable_charges": [0, -1], "transition_levels": [{"charges": "0/-1", "above_valence_band_eV": null, "below_conduction_band_eV": null}]}, "ground_state": {"method": "r²SCAN", "program": "our DFT code", "energy_above_hull_meV_per_atom": 0, "magnetic_order": "none"}, "notes_on_the_results": {"notes": ["Charges from +1 to −1 were calculated, in a supercell of 48 atoms whose images lie 10.2 Å apart. There, at one mean-value k-point, away from Γ, VASP relaxed ten defect structures with PBEsol, and then, with r²SCAN, the best at each charge that the defect held. A relaxation stops, often at its first step in the second functional, once it is predicted to gain under 4 meV more in the first or 8 meV in the second, and that gain is counted. One that runs out of steps may have up to 50 meV left. The size correction (after Kumagai and Oba) uses a static permittivity of 17 to 21 by axis. Of two sites it is on the one that is lowest at a charge of −1, by 0.54 eV in PBEsol. Its other charges were started only there, and on another site its levels may differ.", "VASP then ran HSE06 on three of the defect's structures and on the perfect cell, with the atoms held. Those are the states that were stable in r²SCAN or might become so, and the hybrid hasn't tested any other charge. The valence-band top is the perfect cell's highest level, moved by HSE06's own step from its k-point to the true top, and the gap of 1.7 eV is HSE06's by our DFT code. The step from the perfect cell's highest filled level to the valence-band top is 0.34 eV, by two HSE06 runs in our DFT code on r²SCAN's structures: the perfect supercell at its one k-point, and the crystal's own cell on a k-mesh. Having only one k-point shifts that level, usually downwards through the exact exchange, and counting the step from it cancels that error.", "A carrier that is widely spread in r²SCAN isn't shown to be localised in the hybrid. In so small a cell its exchange with itself and the size correction then make its level too deep, so that isn't settled. In our tests such acceptors came out 0.15 to 0.35 eV deeper than measured.", "As the Fermi level rises through the gap, the defect's charge goes from 0 to −1. (0/−1) isn't settled, and came out 0.38 eV above the valence-band top and 1.35 eV below the conduction-band bottom. No positive state was found to be stable in the gap (though the crossing (+1/0) lies only 0.06 eV inside the valence band).", "Counting from the valence-band top, the study from r²SCAN's energies, in the same gap, has (0/−1) not settled.", "At a charge of −1, it has 3 Cu at 2.41 to 2.48 Å and 3 La at 2.99 to 3.12 Å, where Se had 3 Cu at 2.48 to 2.64 Å and 3 La at 3.04 to 3.27 Å. At a charge of 0, with one unpaired electron and 30% of the atoms' spin on one As, it has 3 Cu at 2.43 to 2.45 Å and 3 La at 3.00 to 3.29 Å, where Se had 3 Cu at 2.48 to 2.64 Å and 3 La at 3.04 to 3.27 Å.", "At a charge of 0 the structure wasn't relaxed in the hybrid, and may spread the hole too far in so polar a crystal, so its level may be deeper.", "Much of the conduction-band bottom lies on La, whose 4f levels r²SCAN misplaces, so the defect's levels are less sure than usual."]}, "run_times": {"this_property": ["Our DFT code, r²SCAN single point (16 atoms, 36 k-points): 19 s on 4 vCPUs (AMD EPYC).", "Our DFT code, HSE06 single point with band energies (16 atoms, 40 k-points, bands at 1 k-point): 4.7 min on 16 vCPUs (AMD EPYC).", "Our DFT code, r²SCAN single point with band energies (16 atoms, 60 k-points, bands at 4 k-points): 26 s on 4 vCPUs (AMD EPYC).", "Our DFT code, r²SCAN DFPT Γ-point phonons, permittivity and Born charges with their ground state (16 atoms, 60 k-points, further k-points of its own for the field's response): 4.2 min on 16 vCPUs (AMD EPYC).", "pydefect, finite-size charge corrections, 19 runs: 2 to 4 s each on 4 vCPUs, summing to 49 s.", "Our DFT code, HSE06 single point of the perfect supercell for the step to the valence-band top (48 atoms, 1 k-point): 42 s on 16 vCPUs (Intel Xeon).", "Our DFT code, HSE06 single point with band edges for the step to the valence-band top (16 atoms, 64 k-points): 80 s on 16 vCPUs (Intel Xeon).", "Its runs, timed or not, include those on the perfect crystal, and the semilocal search for the defect's structures."]}}